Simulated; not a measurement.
{"series": "The ions of MCl(PF3), in the gas", "what_changes": "the central atom, M", "about": "These values are gathered from the members' own records, and the series may have further members that aren't given here. A pair of members is compared in the methods that have both. The methods disagree on it if two put it in opposite orders, each by more than any stated margin, and it's otherwise too close to tell if one is within that margin. Signs are counted likewise. A percentage is null where the mean size is within the margin. Agreement between methods doesn't show that they're right.", "quantities": [{"quantity": "the vertical ionisation energy, in eV", "methods_and_checks": ["Single points in PySCF, in a triple-zeta basis with diffuse functions (quadruple zeta for CCSD(T)), on ωB97X-D3(BJ) structures, with a shared spin–orbit shift and, unless the value is vertical, zero-point energy. A member may never have been made. The check that follows covers only the members that are marked as within it. On 24 measured vertical ionisation energies of transition metals' compounds (d⁰ and d¹⁰ halides and oxides, metallocenes and two carbonyls), ωB97M-V is off by a mean of 0.22 eV (2.3%), which passes the limit of 5% that was set beforehand, as do its trends."], "members": [{"member": "RhCl(PF3)", "note": "The singlet of RhCl(PF3) lies too close to its triplet to be sure of its spin.", "ωB97M-V": 9.73, "PBE0-D3(BJ)": 9.61, "r²SCAN-D4": 9.54, "B2GP-PLYP-D3(BJ)": 9.77, "CCSD(T)": 9.8}, {"member": "IrCl(PF3)", "note": "The lowest state of IrCl(PF3)⁺ at the neutral's structure differs from the neutral's by more than one electron's orbital, so a spectrum's first strong band may be another's.", "ωB97M-V": 9.77, "PBE0-D3(BJ)": 9.66, "r²SCAN-D4": 9.57, "B2GP-PLYP-D3(BJ)": 9.8, "CCSD(T)": 9.85}, {"member": "CuCl(PF3)", "ωB97M-V": 10.09, "PBE0-D3(BJ)": 9.98, "r²SCAN-D4": 9.93, "B2GP-PLYP-D3(BJ)": 10.18, "CCSD(T)": 10.19}, {"member": "AuCl(PF3)", "ωB97M-V": 10.35, "PBE0-D3(BJ)": 10.29, "r²SCAN-D4": 10.28, "B2GP-PLYP-D3(BJ)": 10.37, "CCSD(T)": 10.4}], "agreement": {"margin": 0.05, "all methods": {"on_each_member's_sign": {"agree": 4, "disagree": 0}, "on_each_pair's_order": {"agree": 5, "disagree": 0, "too_close_to_tell": 1}}, "PBE0-D3(BJ) against ωB97M-V": {"on_each_member's_sign": {"agree": 4, "disagree": 0}, "on_each_pair's_order": {"agree": 5, "disagree": 0, "too_close_to_tell": 1}, "mean_difference": -0.1, "mean_absolute_difference_as_percent_of_the_mean_size": 1.0, "mean_absolute_difference_in_changes_between_members_as_percent_of_their_mean_size": 8.3}, "r²SCAN-D4 against ωB97M-V": {"on_each_member's_sign": {"agree": 4, "disagree": 0}, "on_each_pair's_order": {"agree": 5, "disagree": 0, "too_close_to_tell": 1}, "mean_difference": -0.155, "mean_absolute_difference_as_percent_of_the_mean_size": 1.6, "mean_absolute_difference_in_changes_between_members_as_percent_of_their_mean_size": 19.3}, "B2GP-PLYP-D3(BJ) against ωB97M-V": {"on_each_member's_sign": {"agree": 4, "disagree": 0}, "on_each_pair's_order": {"agree": 5, "disagree": 0, "too_close_to_tell": 1}, "mean_difference": 0.045, "mean_absolute_difference_as_percent_of_the_mean_size": 0.5, "mean_absolute_difference_in_changes_between_members_as_percent_of_their_mean_size": 10.1}, "CCSD(T) against ωB97M-V": {"on_each_member's_sign": {"agree": 4, "disagree": 0}, "on_each_pair's_order": {"agree": 5, "disagree": 0, "too_close_to_tell": 1}, "mean_difference": 0.075, "mean_absolute_difference_as_percent_of_the_mean_size": 0.8, "mean_absolute_difference_in_changes_between_members_as_percent_of_their_mean_size": 7.3}}}, {"quantity": "the adiabatic ionisation energy, in eV", "methods_and_checks": ["Single points in PySCF, in a triple-zeta basis with diffuse functions (quadruple zeta for CCSD(T)), on ωB97X-D3(BJ) structures, with a shared spin–orbit shift and, unless the value is vertical, zero-point energy. A member may never have been made. Each ion has the lowest form that any start reached. Other isomers weren't searched for, and may lie lower. The check that follows covers only the members that are marked as within it. On 23 measured adiabatic ionisation energies of transition metals' compounds (small oxides, carbonyls, Cp compounds and three monofluorides), ωB97M-V is off by a mean of 0.22 eV (2.9%), which passes the limit of 5% that was set beforehand, as do its trends."], "members": [{"member": "RhCl(PF3)", "note": "The singlet of RhCl(PF3) lies too close to its triplet to be sure of its spin.", "ωB97M-V": 8.68, "PBE0-D3(BJ)": 8.7, "r²SCAN-D4": 8.65, "B2GP-PLYP-D3(BJ)": 8.72, "CCSD(T)": 8.7}, {"member": "IrCl(PF3)", "ωB97M-V": 8.84, "PBE0-D3(BJ)": 8.79, "r²SCAN-D4": 8.67, "B2GP-PLYP-D3(BJ)": 8.79, "CCSD(T)": 8.77}, {"member": "CuCl(PF3)", "note": "The double hybrid lies 1.13 eV outside the other functionals' range for this value. Either side may be wrong, as where one determinant describes a species badly. In B2GP-PLYP-D3(BJ) the adiabatic ionisation energy is above the vertical one, by up to 0.85 eV in electronic energy, which a method's own lowest structures and states couldn't give. These are single points on ωB97X-D3(BJ)'s, so at least one of the two values is poor there. Its own record has more doubts.", "ωB97M-V": 9.91, "PBE0-D3(BJ)": 9.76, "r²SCAN-D4": 9.74, "B2GP-PLYP-D3(BJ)": 11.04, "CCSD(T)": 10.24}, {"member": "AuCl(PF3)", "ωB97M-V": 10.2, "PBE0-D3(BJ)": 10.15, "r²SCAN-D4": 10.17, "B2GP-PLYP-D3(BJ)": 10.24, "CCSD(T)": 10.25}], "agreement": {"margin": 0.05, "all methods": {"on_each_member's_sign": {"agree": 4, "disagree": 0}, "on_each_pair's_order": {"agree": 4, "disagree": 1, "too_close_to_tell": 1}}, "PBE0-D3(BJ) against ωB97M-V": {"on_each_member's_sign": {"agree": 4, "disagree": 0}, "on_each_pair's_order": {"agree": 6, "disagree": 0}, "mean_difference": -0.0575, "mean_absolute_difference_as_percent_of_the_mean_size": 0.7, "mean_absolute_difference_in_changes_between_members_as_percent_of_their_mean_size": 9.1}, "r²SCAN-D4 against ωB97M-V": {"on_each_member's_sign": {"agree": 4, "disagree": 0}, "on_each_pair's_order": {"agree": 5, "disagree": 0, "too_close_to_tell": 1}, "mean_difference": -0.1, "mean_absolute_difference_as_percent_of_the_mean_size": 1.1, "mean_absolute_difference_in_changes_between_members_as_percent_of_their_mean_size": 9.9}, "B2GP-PLYP-D3(BJ) against ωB97M-V": {"on_each_member's_sign": {"agree": 4, "disagree": 0}, "on_each_pair's_order": {"agree": 5, "disagree": 1}, "mean_difference": 0.29, "mean_absolute_difference_as_percent_of_the_mean_size": 3.3, "mean_absolute_difference_in_changes_between_members_as_percent_of_their_mean_size": 62.9}, "CCSD(T) against ωB97M-V": {"on_each_member's_sign": {"agree": 4, "disagree": 0}, "on_each_pair's_order": {"agree": 5, "disagree": 0, "too_close_to_tell": 1}, "mean_difference": 0.0825, "mean_absolute_difference_as_percent_of_the_mean_size": 1.2, "mean_absolute_difference_in_changes_between_members_as_percent_of_their_mean_size": 21.8}}}, {"quantity": "the adiabatic electron affinity, in eV", "methods_and_checks": ["Single points in PySCF, in a triple-zeta basis with diffuse functions (quadruple zeta for CCSD(T)), on ωB97X-D3(BJ) structures, with a shared spin–orbit shift and, unless the value is vertical, zero-point energy. A member may never have been made. Each ion has the lowest form that any start reached. Other isomers weren't searched for, and may lie lower. The check that follows covers only the members that are marked as within it. On 36 measured adiabatic electron affinities of transition metals' compounds (mostly oxides and carbonyls, with only two halides), ωB97M-V is off by a mean of 0.20 eV (9.8%), which passes the limit of 12% that was set beforehand, as do its trends."], "members": [{"member": "RhCl(PF3)", "note": "The singlet of RhCl(PF3) lies too close to its triplet to be sure of its spin.", "ωB97M-V": 3.04, "PBE0-D3(BJ)": 2.92, "r²SCAN-D4": 2.98, "B2GP-PLYP-D3(BJ)": 3.29, "CCSD(T)": 3.17}, {"member": "IrCl(PF3)", "ωB97M-V": 3.33, "PBE0-D3(BJ)": 3.27, "r²SCAN-D4": 3.34, "B2GP-PLYP-D3(BJ)": 3.57, "CCSD(T)": 3.51}, {"member": "CuCl(PF3)", "ωB97M-V": 0.96, "PBE0-D3(BJ)": 1.09, "r²SCAN-D4": 1.07, "B2GP-PLYP-D3(BJ)": 0.89, "CCSD(T)": 0.83}, {"member": "AuCl(PF3)", "ωB97M-V": 0.97, "PBE0-D3(BJ)": 1.09, "r²SCAN-D4": 1.15, "B2GP-PLYP-D3(BJ)": 0.96, "CCSD(T)": 0.89}], "agreement": {"margin": 0.05, "all methods": {"on_each_member's_sign": {"agree": 4, "disagree": 0}, "on_each_pair's_order": {"agree": 5, "disagree": 0, "too_close_to_tell": 1}}, "PBE0-D3(BJ) against ωB97M-V": {"on_each_member's_sign": {"agree": 4, "disagree": 0}, "on_each_pair's_order": {"agree": 5, "disagree": 0, "too_close_to_tell": 1}, "mean_difference": 0.0175, "mean_absolute_difference_as_percent_of_the_mean_size": 5.2, "mean_absolute_difference_in_changes_between_members_as_percent_of_their_mean_size": 10.1}, "r²SCAN-D4 against ωB97M-V": {"on_each_member's_sign": {"agree": 4, "disagree": 0}, "on_each_pair's_order": {"agree": 5, "disagree": 0, "too_close_to_tell": 1}, "mean_difference": 0.06, "mean_absolute_difference_as_percent_of_the_mean_size": 4.3, "mean_absolute_difference_in_changes_between_members_as_percent_of_their_mean_size": 8.9}, "B2GP-PLYP-D3(BJ) against ωB97M-V": {"on_each_member's_sign": {"agree": 4, "disagree": 0}, "on_each_pair's_order": {"agree": 5, "disagree": 0, "too_close_to_tell": 1}, "mean_difference": 0.102, "mean_absolute_difference_as_percent_of_the_mean_size": 6.9, "mean_absolute_difference_in_changes_between_members_as_percent_of_their_mean_size": 13.2}, "CCSD(T) against ωB97M-V": {"on_each_member's_sign": {"agree": 4, "disagree": 0}, "on_each_pair's_order": {"agree": 5, "disagree": 0, "too_close_to_tell": 1}, "mean_difference": 0.025, "mean_absolute_difference_as_percent_of_the_mean_size": 6.3, "mean_absolute_difference_in_changes_between_members_as_percent_of_their_mean_size": 12.4}}}, {"quantity": "the peak of the total cross section for ionisation by electrons, in Å²", "methods_and_checks": ["The binary-encounter-Bethe (BEB) model, on PySCF's Hartree–Fock orbitals with its threshold moved to DFT's ionisation energy, or on G₀W₀'s levels from ωB97X-D3(BJ). Both have core potentials beyond Ne. On 1 measured peak cross section of a transition metal's compound, BEB on Hartree–Fock's levels is off by 0.30 Å² (2.0%), but that is too few to judge."], "members": [{"member": "RhCl(PF3)", "note": "The singlet of RhCl(PF3) lies too close to its triplet to be sure of its spin.", "BEB on Hartree–Fock's levels": 12.9, "BEB on G₀W₀'s levels": 15.1}, {"member": "IrCl(PF3)", "BEB on Hartree–Fock's levels": 13.3, "BEB on G₀W₀'s levels": 15.6}, {"member": "CuCl(PF3)", "BEB on Hartree–Fock's levels": 10.8, "BEB on G₀W₀'s levels": 12.3}, {"member": "AuCl(PF3)", "BEB on Hartree–Fock's levels": 13.1, "BEB on G₀W₀'s levels": 15.1}], "agreement": {"BEB on G₀W₀'s levels against BEB on Hartree–Fock's levels": {"on_each_member's_sign": {"agree": 4, "disagree": 0}, "on_each_pair's_order": {"agree": 5, "disagree": 0, "too_close_to_tell": 1}, "mean_difference": 2.0, "mean_absolute_difference_as_percent_of_the_mean_size": 16.0, "mean_absolute_difference_in_changes_between_members_as_percent_of_their_mean_size": 33.8}}}, {"quantity": "the mean static electronic polarisability, in Å³", "methods_and_checks": ["ωB97M-V without its VV10 term, in PySCF, with all electrons in x2c-TZVPPall and diffuse functions. The polarisability is the electronic part alone, from the dipole in small static fields. The check that follows covers only the members that are marked as within it. On 16 measured polarisabilities (of hydrides, halides, three metallocenes and OsO4), ωB97M-V is off by a mean of 0.31 Å³ (3.6%), which passes the limit of 6% that was set beforehand, as do its trends."], "members": [{"member": "RhCl(PF3)", "note": "The singlet of RhCl(PF3) lies too close to its triplet to be sure of its spin.", "ωB97M-V": 11.2}, {"member": "IrCl(PF3)", "ωB97M-V": 11.6}, {"member": "CuCl(PF3)", "ωB97M-V": 9.33}, {"member": "AuCl(PF3)", "ωB97M-V": 10.5}]}]}